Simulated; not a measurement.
{"formula": "MnCuSb", "space_group": "F-43m", "property": "magnetic moments under pressure", "method": {"name": "r²SCAN, from cells of slightly less and more volume with the shape and atoms relaxed, at 0 K", "program": "dft", "known_error": "In our tests of r²SCAN on three strongly magnetic metals, the net moment's fall with pressure was within 12% of the measured one in two of them, but three times too small in YFe₂, and in 29 crystals whose d ln m/d ln V was 1 or more, another meta-GGA found no magnetic order in half, and typically differed by a factor of two in the rest."}, "notes": ["r²SCAN can give V, Cr or Mn moments that are too large, or that the real metal lacks, and may then make it far too soft. In one test, on ten metals in which a third or more of the atoms were of those elements and had at least 1 μB, three bulk moduli were 24 to 43% below the measured ones, and the rest within 18%.", "The values leave out spin–orbit coupling.", "The remaining notes are on the crystal's structure and ground state.", "r²SCAN can give a metal moments that are too large, or that the real one lacks, and can choose the wrong order.", "r²SCAN's large moments on Mn made several metals' volumes over 5% too large in our tests."], "values": {"log_moment_slope_with_log_volume": 0.28, "hydrostatic_bulk_modulus_GPa": 83.6}, "measured": ["Measured: bulk modulus 58.2 GPa (powder, synchrotron XRD in a diamond anvil cell)."], "structure": {"cell": {"a": 6.086}, "sites": [["Mn", "4a", 0, 0, 0], ["Cu", "4c", 0.25, 0.25, 0.25], ["Sb", "4b", 0.5, 0.5, 0.5]], "relaxed_in": "r²SCAN", "starting_structure": "a calculated one from the Materials Project"}, "ground_state": {"method": "r²SCAN", "program": "dft", "energy_above_hull_meV_per_atom": 28, "magnetic_order": "antiferromagnetic"}, "notes_on_the_results": {"notes": ["With 2% less and more volume (steps of 0.02 in ln V), and the shape and atoms relaxed, in the same magnetic order, the pressure changes by +1.75 and −1.60 GPa, which is a bulk modulus of 83.6 GPa.", "The integral of the spin density's size, which is 1.56 μB per atom, changes by −0.57% when squeezed and by +0.55% when stretched, so d ln m/d ln V is 0.28."]}, "run_times": {"this_property": ["r²SCAN relaxation in a fixed cell, 5 runs (6 atoms, 768 k-points, spin-polarised, 1 step): 10 to 20 s each on 16 vCPUs (AMD EPYC), summing to 69 s."]}}